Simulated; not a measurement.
{"material": "amorphous SiO₂/largely crystalline HfO₂ with an oxide layer of 75% Ti and 25% Tb", "family": "dipole layers between amorphous silica and largely crystalline hafnia", "design": {"dopant": "Tb", "codopant": "Ti", "share": 75}, "added_cations_1e14_per_cm2": {"Tb": 1.81, "Ti": 5.44}, "method": "Learned potentials made this structure. NEP89 quenched the two films, and PET-MAD relaxed them, and then, with every mass set to 25 u, melted the middle of the stack at 5000 K, held it at 3200 K for 4.5 ps, cooled it to 1400 K in 9 ps and then to 100 K, and relaxed it. r²SCAN in our DFT code at 500 eV (PAW, Γ point, dipole correction) then relaxed it for up to 12 steps, towards 0.12 eV/Å. Atoms tagged 0 stayed where the potentials put them, and those tagged 2 moved as one body. The undoped stacks' and crystalline oxides' values were calculated beforehand in our DFT code, with the same PAW files. A threshold shift is the vacuum step of a blank, which is the same stack with a layer of HfO₂, less this stack's. The learned potential is poor for open 4f shells, so it melted Y in place of Tb, and only the DFT relaxation tells the two apart. There Tb is trivalent, with its 4f electrons held in the core, so their levels are left out of the gap.", "check_against_measurements": "This method missed its check: for six elements, differences between mean shifts were 0.32 V off, where 0.25 was allowed and predicting no change gives 0.44. That supports a large change's direction, and not its size. The other quantities are unchecked. No measured shift was compared for Tb. Measured with Ti alone, in other stacks: about +0.25 V for 1 nm of its oxide (Maeng et al., Applied Physics Letters 96, 082905, 2010).", "limits": "There is no silicon channel, gate metal or fixed charge, and the layer was put at the interface by hand. The potentials have no explicit long-range electrostatics. PET-MAD's energies favour large dipoles more than r²SCAN's do, so it probably exaggerates differences between layers. The slab's free faces can set its gap. The melt's height is fixed by an assumed volume for each oxide, which the added thickness mostly repeats.", "note": "This is one small glass. Its step scatters from glass to glass by 0.6 to 1.2 V, depending on the layer, so only the mean of many is a prediction. A state's shares are as our DFT code divides it among the atoms, and another division would give other shares.", "caution": "Some of these results are doubtful; see the notes after them.", "zero_of_the_shifts": "The blank only adds HfO₂ to HfO₂, which should shift nothing, yet its vacuum step lies 0.26 ± 0.05 V from that of the stack with no layer, for an unknown cause. So the zero of these shifts is unsure by about that much, and those from the blank were mostly more negative than the measured ones. This layer's mean shift is negative from the blank and positive from the stack with no layer, so the calculation doesn't show which way it moves a threshold.", "threshold_shift_of_all_cells_V": {"mean": -0.127, "standard_error": 0.06, "cells": 128, "mean_from_the_stack_with_no_layer": 0.138}, "r2SCAN": {"vacuum_step_hafnia_less_silica_eV": -1.641, "slab_gap_eV": 3.27, "highest_filled_state_shares": {"Si": 0.02, "O": 0.95, "Hf": 0.0, "Ti": 0.0, "Tb": 0.03}, "lowest_empty_state_shares": {"Si": 0.01, "O": 0.23, "Hf": 0.0, "Ti": 0.75, "Tb": 0.01}, "threshold_shift_V": -0.451, "largest_force_left_eV_per_angstrom": 0.104, "dopants": {"Tb": {"effective_coordination_number": 4.1, "oxygen_bond_angstrom": 2.184, "share_of_its_oxygens_on_Si": 0.5, "share_of_its_oxygens_on_Hf": 0.0}, "Ti": {"effective_coordination_number": 4.21, "oxygen_bond_angstrom": 1.851, "share_of_its_oxygens_on_Si": 0.48, "share_of_its_oxygens_on_Hf": 0.29}}, "Si_O_Si_bridges": 40, "oxygens_on_one_Si": 16, "O_O_bonds": 0}, "structure_from_the_learned_potentials": {"cell_angstrom": [10.5, 10.5, 29.0], "elements": "Si O Si Si Si O O O O Si O O Si O O O O O Si O O Si O O Si Si O Si O Si O O O O Si O O Si O Si O O O Si Si O Si Si Si O Si O O O Si O O O O O O O O Si O O O O O Si O O O Hf Hf Hf Hf Hf Hf O Hf O Hf O O O O O Hf Hf O O O O Hf O O O Hf O O O O O Hf O O O O Hf Hf Hf Hf O O O O O O O O Hf O Hf O O O Hf O O O O Hf O O O O Hf O Hf O O Hf O O O Ti Ti O O O O O Tb O O Ti Tb O O Ti O O Ti O O Ti", "tags": "11110110001110111110001100100110001001000111100100111100011001000011011112122121111121212221122221111212121121221211221111211221112211222222122211111111111111111111111", "positions_angstrom": [[9.131, 8.55, 11.561], [10.075, 9.91, 11.486], [4.797, 8.836, 10.324], [2.475, 7.588, 9.393], [8.864, 7.868, 6.318], [10.068, 2.282, 11.802], [1.762, 6.761, 10.569], [5.533, 2.681, 6.656], [7.373, 4.471, 6.016], [2.384, 2.802, 8.871], [6.667, 1.38, 14.232], [9.217, 4.143, 10.251], [4.011, 8.838, 13.116], [10.433, 10.126, 8.546], [5.201, 10.393, 10.483], [8.864, 1.174, 9.807], [8.285, 8.571, 10.197], [3.192, 1.617, 9.625], [7.461, 7.596, 9.223], [9.747, 3.645, 5.367], [7.304, 3.575, 8.46], [9.928, 2.061, 5.747], [1.37, 6.878, 13.185], [5.806, 0.617, 16.605], [4.35, 5.27, 8.776], [6.373, 3.944, 7.166], [8.082, 8.699, 12.779], [0.784, 9.171, 7.534], [3.167, 4.187, 8.656], [0.803, 6.382, 11.8], [8.13, 0.835, 12.381], [6.188, 0.344, 5.637], [8.029, 0.079, 7.482], [1.421, 7.861, 8.22], [0.061, 3.557, 10.879], [2.064, 2.247, 7.408], [4.922, 0.519, 7.989], [5.343, 3.66, 11.15], [10.311, 8.581, 6.397], [8.949, 4.845, 6.148], [3.718, 6.763, 8.855], [3.255, 8.95, 9.778], [4.64, 8.135, 11.785], [8.411, 4.665, 8.974], [4.743, 1.13, 9.534], [1.906, 10.106, 6.851], [2.13, 1.106, 6.274], [9.344, 0.855, 11.322], [5.07, 1.144, 6.489], [5.334, 5.141, 7.507], [7.305, 10.445, 16.704], [3.514, 8.887, 18.077], [5.577, 2.384, 10.091], [7.679, 6.013, 9.484], [7.746, 10.481, 5.876], [3.649, 1.097, 5.691], [9.071, 6.394, 5.643], [5.144, 4.96, 10.15], [3.701, 7.778, 14.31], [9.815, 1.931, 7.376], [0.899, 1.515, 5.276], [7.416, 9.245, 17.856], [9.45, 4.824, 7.705], [9.256, 0.728, 8.315], [8.181, 7.773, 7.803], [7.981, 8.925, 5.437], [2.69, 9.741, 12.934], [6.651, 3.803, 12.088], [8.751, 1.072, 5.159], [10.341, 4.158, 16.044], [5.916, 8.062, 9.417], [1.057, 3.072, 9.743], [3.582, 1.119, 18.207], [7.032, 9.164, 23.412], [5.234, 7.534, 18.471], [8.782, 6.58, 22.313], [5.279, 1.328, 22.31], [1.832, 7.578, 18.466], [5.279, 6.578, 22.314], [4.136, 2.394, 15.008], [6.998, 4.98, 19.69], [6.944, 3.62, 18.127], [8.687, 2.439, 18.46], [1.704, 9.043, 19.828], [1.778, 10.459, 23.781], [5.243, 3.76, 20.013], [0.034, 5.172, 21.833], [1.752, 6.237, 20.149], [0.031, 9.167, 23.412], [1.779, 6.578, 22.317], [0.027, 10.421, 21.828], [1.27, 3.354, 16.189], [5.302, 7.862, 16.502], [3.528, 10.416, 21.826], [0.03, 3.915, 23.414], [7.031, 2.441, 22.022], [1.778, 2.765, 23.838], [8.824, 9.044, 20.014], [8.801, 7.704, 18.568], [3.533, 10.221, 15.369], [3.518, 6.36, 18.323], [8.781, 8.016, 23.839], [0.003, 6.614, 18.294], [5.279, 10.457, 23.783], [7.082, 10.208, 19.808], [0.031, 7.697, 22.022], [0.076, 1.43, 18.287], [5.299, 9.852, 13.551], [8.778, 10.458, 23.787], [3.499, 10.263, 19.68], [8.781, 1.329, 22.312], [3.53, 9.164, 23.411], [0.104, 10.41, 19.735], [1.78, 8.018, 23.841], [5.227, 1.051, 20.196], [8.768, 6.339, 20.157], [7.032, 10.414, 21.827], [3.529, 7.691, 22.025], [1.578, 3.794, 19.331], [8.848, 1.096, 20.171], [8.802, 3.806, 19.96], [3.46, 4.842, 19.65], [0.03, 2.449, 22.019], [1.98, 2.38, 17.78], [2.876, 5.213, 14.885], [7.031, 7.691, 22.023], [8.777, 5.207, 23.784], [5.279, 2.362, 18.557], [7.047, 1.183, 18.49], [3.706, 3.59, 18.002], [5.28, 2.765, 23.836], [3.526, 5.164, 21.831], [10.466, 5.015, 19.624], [7.089, 6.576, 18.302], [7.028, 5.165, 21.828], [3.529, 2.442, 22.023], [5.278, 5.206, 23.786], [3.529, 3.913, 23.414], [8.782, 2.766, 23.84], [1.777, 1.33, 22.309], [5.392, 9.058, 19.779], [5.28, 8.016, 23.837], [7.03, 3.913, 23.412], [1.78, 5.208, 23.793], [0.22, 5.67, 15.572], [0.114, 9.886, 14.858], [7.18, 10.068, 13.596], [1.753, 6.479, 14.928], [7.539, 9.607, 15.3], [1.823, 1.026, 20.18], [1.519, 0.77, 16.358], [9.272, 3.526, 15.021], [10.36, 9.217, 17.878], [8.007, 2.863, 13.384], [9.889, 7.129, 11.583], [5.29, 6.251, 20.151], [5.003, 0.928, 14.964], [2.768, 3.432, 13.708], [8.656, 0.918, 16.668], [0.683, 4.712, 11.86], [10.395, 0.042, 16.517], [4.0, 3.46, 12.013], [1.529, 1.649, 13.659], [1.784, 0.123, 14.362], [2.032, 7.708, 16.382], [9.778, 4.077, 17.627], [3.735, 8.528, 16.053]]}, "structure_after_r2SCAN": {"cell_angstrom": [10.5, 10.5, 29.0], "elements": "Si O Si Si Si O O O O Si O O Si O O O O O Si O O Si O O Si Si O Si O Si O O O O Si O O Si O Si O O O Si Si O Si Si Si O Si O O O Si O O O O O O O O Si O O O O O Si O O O Hf Hf Hf Hf Hf Hf O Hf O Hf O O O O O Hf Hf O O O O Hf O O O Hf O O O O O Hf O O O O Hf Hf Hf Hf O O O O O O O O Hf O Hf O O O Hf O O O O Hf O O O O Hf O Hf O O Hf O O O Ti Ti O O O O O Tb O O Ti Tb O O Ti O O Ti O O Ti", "tags": "11110110001110111110001100100110001001000111100100111100011001000011011112122121111121212221122221111212121121221211221111211221112211222222122211111111111111111111111", "positions_angstrom": [[9.189, 8.568, 11.593], [10.116, 9.936, 11.478], [4.824, 8.86, 10.366], [2.486, 7.595, 9.396], [8.864, 7.868, 6.318], [10.139, 2.294, 11.799], [1.772, 6.781, 10.581], [5.533, 2.681, 6.656], [7.373, 4.471, 6.016], [2.384, 2.802, 8.871], [6.846, 1.462, 14.337], [9.235, 4.149, 10.251], [4.141, 8.948, 13.209], [10.433, 10.126, 8.546], [5.211, 10.422, 10.49], [8.875, 1.184, 9.814], [8.348, 8.514, 10.23], [3.187, 1.62, 9.636], [7.483, 7.59, 9.239], [9.747, 3.645, 5.367], [7.304, 3.575, 8.46], [9.928, 2.061, 5.747], [1.555, 6.782, 13.228], [6.004, 0.697, 16.718], [4.35, 5.27, 8.776], [6.373, 3.944, 7.166], [8.159, 8.759, 12.826], [0.784, 9.171, 7.534], [3.167, 4.187, 8.656], [0.88, 6.386, 11.855], [8.204, 0.89, 12.418], [6.188, 0.344, 5.637], [8.029, 0.079, 7.482], [1.421, 7.861, 8.22], [0.087, 3.583, 10.873], [2.064, 2.247, 7.408], [4.922, 0.519, 7.989], [5.406, 3.659, 11.14], [10.311, 8.581, 6.397], [8.949, 4.845, 6.148], [3.718, 6.763, 8.855], [3.277, 8.935, 9.827], [4.702, 8.226, 11.863], [8.416, 4.658, 8.975], [4.74, 1.139, 9.528], [1.906, 10.106, 6.851], [2.13, 1.106, 6.274], [9.387, 0.883, 11.322], [5.07, 1.144, 6.489], [5.334, 5.141, 7.507], [7.486, 10.489, 16.794], [3.692, 8.927, 18.212], [5.577, 2.405, 10.05], [7.682, 6.005, 9.486], [7.746, 10.481, 5.876], [3.649, 1.097, 5.691], [9.071, 6.394, 5.643], [5.147, 4.964, 10.155], [3.843, 7.886, 14.405], [9.815, 1.931, 7.376], [0.899, 1.515, 5.276], [7.607, 9.313, 17.964], [9.45, 4.824, 7.705], [9.256, 0.728, 8.315], [8.181, 7.773, 7.803], [7.981, 8.925, 5.437], [2.828, 9.871, 13.07], [6.748, 3.774, 12.034], [8.751, 1.072, 5.159], [10.52, 4.2, 16.147], [5.946, 8.074, 9.471], [1.055, 3.083, 9.725], [3.759, 1.166, 18.345], [7.214, 9.171, 23.549], [5.403, 7.575, 18.594], [8.964, 6.587, 22.45], [5.462, 1.335, 22.447], [2.015, 7.615, 18.588], [5.462, 6.584, 22.451], [4.307, 2.48, 15.11], [7.182, 5.024, 19.823], [7.124, 3.682, 18.27], [8.868, 2.484, 18.596], [1.878, 9.074, 19.953], [1.961, 10.466, 23.918], [5.428, 3.8, 20.162], [0.217, 5.178, 21.97], [1.939, 6.273, 20.282], [0.213, 9.174, 23.55], [1.962, 6.585, 22.454], [0.209, 10.428, 21.965], [1.455, 3.406, 16.316], [5.466, 7.923, 16.621], [3.711, 10.423, 21.963], [0.213, 3.922, 23.551], [7.214, 2.448, 22.159], [1.96, 2.772, 23.975], [8.997, 9.071, 20.148], [8.983, 7.747, 18.698], [3.72, 10.305, 15.501], [3.695, 6.397, 18.443], [8.964, 8.023, 23.977], [0.184, 6.663, 18.427], [5.462, 10.464, 23.92], [7.267, 10.253, 19.935], [0.214, 7.704, 22.159], [0.26, 1.481, 18.427], [5.443, 9.945, 13.638], [8.961, 10.464, 23.924], [3.679, 10.304, 19.81], [8.964, 1.336, 22.449], [3.713, 9.171, 23.548], [0.287, 10.446, 19.869], [1.962, 8.025, 23.978], [5.399, 1.08, 20.332], [8.953, 6.37, 20.288], [7.215, 10.421, 21.964], [3.712, 7.698, 22.162], [1.756, 3.836, 19.47], [9.032, 1.121, 20.302], [8.991, 3.842, 20.091], [3.644, 4.891, 19.787], [0.212, 2.456, 22.156], [2.161, 2.443, 17.915], [3.081, 5.304, 15.065], [7.214, 7.698, 22.16], [8.96, 5.214, 23.921], [5.459, 2.416, 18.707], [7.222, 1.25, 18.648], [3.886, 3.645, 18.145], [5.463, 2.772, 23.974], [3.709, 5.171, 21.968], [10.646, 5.055, 19.754], [7.264, 6.637, 18.452], [7.21, 5.172, 21.966], [3.712, 2.449, 22.16], [5.461, 5.213, 23.924], [3.711, 3.92, 23.551], [8.964, 2.772, 23.977], [1.96, 1.337, 22.446], [5.586, 9.094, 19.895], [5.463, 8.023, 23.974], [7.213, 3.92, 23.549], [1.962, 5.215, 23.93], [0.412, 5.72, 15.689], [0.28, 9.967, 14.993], [7.32, 10.138, 13.668], [1.926, 6.54, 15.025], [7.696, 9.675, 15.38], [2.003, 1.054, 20.32], [1.708, 0.816, 16.503], [9.474, 3.571, 15.095], [10.538, 9.276, 18.013], [8.139, 2.951, 13.418], [9.974, 7.17, 11.723], [5.455, 6.286, 20.279], [5.185, 1.012, 15.076], [2.933, 3.533, 13.815], [8.829, 0.97, 16.802], [0.705, 4.728, 11.856], [10.572, 0.104, 16.66], [4.101, 3.461, 12.064], [1.653, 1.759, 13.824], [1.949, 0.235, 14.52], [2.207, 7.773, 16.493], [9.952, 4.118, 17.732], [3.905, 8.599, 16.166]]}, "notes_on_the_results": {"known_limit": "Where our DFT code holds a lanthanide's 4f shell in the core, it uses pslibrary's PAW files with an added f projector. That projector was set by agreement with VASP, so a repeat in VASP isn't wholly independent. "}, "run_times": ["melt and quench of 2 cells with the learned potential PET-MAD, 64 runs (167 atoms): 2,082 to 5,155 s each on 4 vCPUs (AMD EPYC, Intel Xeon).", "r²SCAN relaxation in our DFT code, 128 runs (167 atoms): 120 to 1,335 s each on 16 vCPUs (AMD EPYC, Intel Xeon).", "HSE06 single point in our DFT code, 4 runs (167 atoms): 457 to 1,070 s each on 16 vCPUs (AMD EPYC, Intel Xeon)."]}